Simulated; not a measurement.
{"formula": "Ag2GaAlSe4", "space_group": "I-4", "property": "point defect", "of": {"defect": "Ga on Ag's site", "site": ["Ag", "2a", 0, 0, 0]}, "method": {"name": "HSE06 supercell at one k-point, with the atoms held where r²SCAN+rVV10 left them after a search in PBEsol, and corrected for its size", "program": "VASP 6.6.1, with our DFT code for the band gap and the permittivities, and pydefect 0.10.1 for the correction", "known_error": "This sort of defect wasn't checked systematically, but donors' levels deeper than 0.1 eV were 0.3 eV from measured ones on average, and anion vacancies' 0.5 eV."}, "notes": ["Charges from +2 to 0 were calculated, in a supercell of 48 atoms whose images lie 10.9 Å apart. There, at one mean-value k-point, away from Γ, VASP relaxed 13 defect structures with PBEsol, and then, with r²SCAN+rVV10, the best at each charge that the defect held. A relaxation stops, often at its first step in the second functional, once it is predicted to gain under 4 meV more in the first or 8 meV in the second, and that gain is counted. One that runs out of steps may have up to 50 meV left. The size correction (after Kumagai and Oba) uses a static permittivity of 9.2 to 9.4 by axis. Of two sites it is on the one that is lowest at a charge of +2, by 0.02 eV in PBEsol. Its other charges were started only there, and on another site its levels may differ.", "Only the nearest neighbours are listed, so longer bonds may be left out.", "The remaining notes are on the crystal's structure and ground state.", "r²SCAN+rVV10 puts Cu's and Ag's filled d levels too high, so such a compound's gap is typically 0.6 to 1.1 eV too narrow, and can close."], "caution": "Some of these results are doubtful; see the notes after them.", "structure": {"cell": {"a": 5.985, "c": 10.886}, "sites": [["Ag", "2a", 0, 0, 0], ["Ag", "2c", 0, 0.5, 0.25], ["Ga", "2b", 0, 0, 0.5], ["Al", "2d", 0, 0.5, 0.75], ["Se", "8g", 0.2163, 0.2509, 0.6259]], "relaxed_in": "r²SCAN+rVV10", "starting_structure": "a calculated one from the Open Quantum Materials Database"}, "values": {"host_band_gap_eV": 1.88, "stable_charges": [2, 1, 0], "further_charges_may_be_stable": true, "transition_levels": [{"charges": "+2/+1", "above_valence_band_eV": 1.14, "below_conduction_band_eV": 0.75}, {"charges": "+1/0", "above_valence_band_eV": 1.2, "below_conduction_band_eV": 0.68}]}, "ground_state": {"method": "r²SCAN+rVV10", "program": "our DFT code", "energy_above_hull_meV_per_atom": 1, "magnetic_order": "none"}, "notes_on_the_results": {"notes": ["VASP then ran HSE06 on three of the defect's structures and on the perfect cell, with the atoms held. Those are the states that were stable in r²SCAN or might become so, and the hybrid hasn't tested any other charge. The valence-band top is the perfect cell's highest level, moved by r²SCAN's step from its k-point to the true top, and the gap of 1.9 eV is HSE06's by our DFT code.", "As the Fermi level rises through the gap, the defect's charge goes from +2 to +1, then 0. (+2/+1) lies 1.14 eV above the valence-band top and 0.75 eV below the conduction-band bottom. (+1/0) lies 1.20 eV above the valence-band top and 0.68 eV below the conduction-band bottom. No negative state was found to be stable in the gap.", "Counting from the valence-band top, the study from r²SCAN+rVV10's energies, in the same gap, has (+2/+1) at 1.01 eV; (+1/0) at 1.10 eV.", "At a charge of +2, it has 4 Se at 2.47 Å, where Ag had 4 Se at 2.64 Å. At a charge of +1, with one unpaired electron and 38% of the atoms' spin on one Ga, it has 4 Se at 2.64 Å, where Ag had 4 Se at 2.64 Å. At a charge of 0, it has 3 Se at 2.66 to 2.76 Å, 1 Ag at 2.78 Å, 1 Al at 3.00 Å and 1 Ga at 3.23 Å, where Ag had 4 Se at 2.64 Å (of which 1 Se is now 3.88 Å away), and lies 1.5 Å off the site.", "No run was made at a negative charge, since the search stops where PBEsol shows no level of the defect's own for more electrons, so such a state isn't ruled out.", "The charge +1 is stable by only 0.03 eV, which is within this method's error, so it may not be stable at all."]}, "run_times": {"this_property": ["Our DFT code, r²SCAN single point, 2 runs (8 atoms): 8 s (4×4×4 k-mesh) and 15 s (200 k-points) on 4 vCPUs (AMD EPYC).", "Our DFT code, r²SCAN single point with band energies, 3 runs (8 atoms): from 9 s (4×4×4 k-mesh, bands at 3 k-points) to 21 s (4×4×4 k-mesh, bands at 62 k-points) on 4 vCPUs (AMD EPYC), summing to 40 s.", "Our DFT code, HSE06 single point with band energies (8 atoms, 75 k-points, bands at 2 k-points): 57 s on 16 vCPUs (AMD EPYC).", "Our DFT code, r²SCAN DFPT Γ-point phonons, permittivity and Born charges with their ground state (8 atoms, 128 k-points, further k-points of its own for the field's response): 78 s on 16 vCPUs (AMD EPYC).", "pydefect, finite-size charge corrections, 12 runs: 2 to 3 s each on 4 vCPUs, summing to 25 s.", "Its runs, timed or not, include those on the perfect crystal, and the semilocal search for the defect's structures."]}}